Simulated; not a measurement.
{"guest": "Pt", "face": "tetragonal MoSi₂(110)", "about": "Pt in place of Si, from the face inwards. That bears on whether it gathers at the face of a growing film of MoSi2, or is buried in it. The face was cut from the crystal with a = 3.22, c = 7.87 Å, with Mo and Si outermost.", "method": "Plane-wave PAW DFT in VASP 6.6.1, with its usual datasets at 450 eV. rev-vdW-DF2 made the structures, from the proposals of the learned potential PET-MAD. RPBE, BEEF-vdW and r²SCAN+rVV10 are single points on those, with all lengths scaled to each one's own lattice. The face is an ideal one, in a small cell with no other defect, and energies are electronic unless they say otherwise. The slab is Mo18Si36, 11.4 Å thick with its lowest 18 atoms held, in a cell of 0.54 nm² by 24.9 Å. Its k-mesh is 3×3 for structures and 5×5 for energies, which are extrapolated from a Gaussian smearing of 0.2 eV, and have a dipole correction. The slab's runs have no spin, and each state was tested for a magnet from one start in rev-vdW-DF2. Against rev-vdW-DF2's, lengths are +0.5% in RPBE, +0.0% in BEEF-vdW, -0.5% in r²SCAN+rVV10. The guest is counted from solid Pt, and the atom that it replaces from solid Si, which needn't be in equilibrium with this compound.", "search": "One Si atom was replaced in each of 3 of its planes. At each site, PET-MAD relaxed 32 starts up to 1.5 Å off the site, and DFT the lowest one or two that stayed within 2.4 Å of it and left the other atoms on theirs. Any structure in which whole planes of the film had slid was set aside, even if lower, since these values are for the unfaulted film. The guest may be lower between the atoms, on top of the face, or where a neighbour has filled the site, none of which is sought here, and nor is any barrier.", "known_errors": ["Our check against measurements, mostly quoted ones, had only lone atoms in pure metals, with no halogen and only two on a lattice site. It added the interstitials' zero-point energies. For the deepest H's energy against the enthalpy of solution in the bulk, in 14 cases (H), rev-vdW-DF2 was off by a mean 0.11 eV (24% of their mean size), and by 21% in the changes between them, which met our mark. The first figure is 42% in RPBE, 52% in BEEF-vdW and 23% in r²SCAN+rVV10. For the face's state against the deepest, beside the enthalpy of segregation, in 15 cases (C, S, Si and H), rev-vdW-DF2 was off by a mean 0.29 eV (23% of their mean size), and by 56% in the changes between them, which missed our mark. The first figure is 25% in RPBE, 25% in BEEF-vdW and 30% in r²SCAN+rVV10. Those on a lattice site were off by 0.70 eV (50%) and 0.75 eV (79%), against measurements that we had marked beforehand as weak.", "In random samples, the differences between a case's states and tops moved by a mean 0.01 eV (1% of their mean size) and at most 0.10 eV, in 174 cases, with two more k-points each way in rev-vdW-DF2. Lone atoms' formation energies then moved by a mean 0.01 eV (1% of their mean size) and at most 0.14 eV, in 171 cases. The Bader charges' grid wasn't tested.", "Our DFT code, a second code with its own datasets, differed on the energies between states and tops by a mean 0.02 eV (1% of their mean size) and at most 0.14 eV, in 122 cases, and in r²SCAN+rVV10 by a mean 0.02 eV (1% of their mean size) and at most 0.15 eV, in 122 cases. It didn't repeat the formation energies.", "On lattice sites, a larger slab moved those differences in rev-vdW-DF2 by a mean 0.11 eV (13% of their mean size) and at most 0.53 eV, in 18 cases, and the formation energies by a mean 0.09 eV (5% of their mean size) and at most 0.59 eV, in 20 cases.", "Between the atoms, a larger slab moved those differences in rev-vdW-DF2 by a mean 0.08 eV (4% of their mean size) and at most 0.37 eV, in 9 cases, and the formation energies by a mean 0.05 eV (4% of their mean size) and at most 0.20 eV, in 9 cases.", "With three times the starts, on the same potential, 1 of 119 states and 1 of 15 tops were new or over 0.05 eV lower."], "sites": [{"site_under_the_outermost_atoms_Å": 0.0, "the_guest_lies": "in the site", "formation_energy_eV": {"rev-vdW-DF2": -0.53, "RPBE": -0.64, "BEEF-vdW": -0.59, "r²SCAN+rVV10": -0.51, "range": "0.13 eV, 23% of their mean size", "signs": "agree"}, "energy_over_that_at_4.5_Å_eV": {"rev-vdW-DF2": -2.76, "RPBE": -2.83, "BEEF-vdW": -2.96, "r²SCAN+rVV10": -3.03, "range": "0.27 eV, 9% of their mean size", "signs": "agree"}, "in_rev-vdW-DF2": {"move_off_the_site_Å": 0.34, "height_over_the_clean_face's_outermost_atoms_Å": 0.33, "nearest_neighbours_Å": {"Mo": [2.63, 2.64, 2.64, 2.96], "Si": [2.63, 2.68, 2.68, 2.88]}, "bader_charge_e": -0.78, "largest_move_of_a_film_atom_Å": 0.04, "it_and_its_neighbours_Å": "Pt 0.00 0.00 0.33; Mo -1.29 2.25 -0.09; Si 1.30 -2.26 0.00; Mo -1.31 -2.25 -0.11; Mo 2.60 0.01 -0.11; Si -2.66 0.01 0.02; Si 1.33 2.31 0.02; Si -0.66 1.14 -2.23; Mo 0.66 -1.14 -2.31"}}, {"site_under_the_outermost_atoms_Å": 2.3, "the_guest_lies": "in the site", "formation_energy_eV": {"rev-vdW-DF2": 1.95, "RPBE": 1.91, "BEEF-vdW": 2.08, "r²SCAN+rVV10": 2.24, "range": "0.33 eV, 16% of their mean size", "signs": "agree"}, "energy_over_that_at_4.5_Å_eV": {"rev-vdW-DF2": -0.28, "RPBE": -0.28, "BEEF-vdW": -0.28, "r²SCAN+rVV10": -0.28, "range": "0.00 eV, 0% of their mean size", "signs": "agree"}, "in_rev-vdW-DF2": {"move_off_the_site_Å": 0.17, "height_over_the_clean_face's_outermost_atoms_Å": -2.15, "nearest_neighbours_Å": {"Si": [2.46, 2.51, 2.51, 2.62, 2.64], "Mo": [2.67, 2.67, 2.76, 2.76, 2.83]}, "bader_charge_e": -1.18, "largest_move_of_a_film_atom_Å": 0.18, "it_and_its_neighbours_Å": "Pt 0.00 0.00 -2.15; Si -0.60 1.04 -0.01; Si -2.51 -0.07 -2.26; Si 1.32 2.14 -2.26; Si -0.60 1.04 -4.49; Si 1.32 -2.28 -2.25; Mo -1.33 2.31 -2.32; Mo 0.77 -1.34 0.03; Mo 2.75 -0.11 -2.29; Mo -1.28 -2.44 -2.29; Mo 0.71 -1.23 -4.60"}}, {"site_under_the_outermost_atoms_Å": 4.5, "the_guest_lies": "in the site", "formation_energy_eV": {"rev-vdW-DF2": 2.23, "RPBE": 2.19, "BEEF-vdW": 2.37, "r²SCAN+rVV10": 2.52, "range": "0.33 eV, 14% of their mean size", "signs": "agree"}, "in_rev-vdW-DF2": {"move_off_the_site_Å": 0.12, "height_over_the_clean_face's_outermost_atoms_Å": -4.53, "nearest_neighbours_Å": {"Si": [2.5, 2.5, 2.54, 2.55, 2.62], "Mo": [2.68, 2.76, 2.76, 2.76, 2.77]}, "bader_charge_e": -1.17, "largest_move_of_a_film_atom_Å": 0.17, "it_and_its_neighbours_Å": "Pt 0.00 0.00 -4.53; Si -2.50 -0.06 -4.53; Si 1.30 2.13 -4.53; Si -0.60 1.05 -6.76; Si -0.61 1.06 -2.29; Si 1.31 -2.27 -4.53; Mo -1.34 2.32 -4.53; Mo 0.72 -1.26 -2.18; Mo -1.31 -2.43 -4.54; Mo 2.76 -0.08 -4.54; Mo 0.72 -1.25 -6.89"}}], "run_times": ["rev-vdW-DF2 single points on a crystal at several volumes in VASP, 3 runs (1 to 3 atoms): 353 to 444 s each on 16 vCPUs (AMD EPYC, Intel Xeon).", "RPBE single points on a crystal at several volumes in VASP, 3 runs (1 to 3 atoms): 21 to 72 s each on 16 vCPUs (AMD EPYC).", "BEEF-vdW single points on a crystal at several volumes in VASP, 3 runs (1 to 3 atoms): 395 to 467 s each on 16 vCPUs (AMD EPYC).", "r²SCAN+rVV10 single points on a crystal at several volumes in VASP, 3 runs (1 to 3 atoms): 132 to 568 s each on 16 vCPUs (AMD EPYC).", "a search with the learned potential PET-MAD, 4 runs (54 atoms): 50 to 68 s each on 16 vCPUs (AMD EPYC).", "rev-vdW-DF2 relaxation of a slab in VASP, with the learned potential PET-MAD choosing the steps, 5 runs (54 atoms): 353 to 614 s each on 16 vCPUs (AMD EPYC, Intel Xeon).", "rev-vdW-DF2 single point on a slab in VASP, with Bader's charges by critic2, 4 runs (54 atoms): 416 to 728 s each on 16 vCPUs (AMD EPYC, Intel Xeon).", "RPBE, BEEF-vdW and r²SCAN+rVV10 single points on a slab in VASP, 4 runs (54 atoms): 1,528 to 3,218 s each on 16 vCPUs (AMD EPYC, Intel Xeon).", "rev-vdW-DF2 test for spin in VASP, 4 runs (54 atoms): 1,042 to 5,185 s each on 16 vCPUs (AMD EPYC)."]}